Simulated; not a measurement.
{"formula": "NiCr2Te6", "space_group": "P-31m", "property": "band gap", "method": {"name": "HSE06, without phonons or spin–orbit coupling", "program": "dft", "known_error": "In our tests HSE06 left no gap in two magnets that are measured to have one of about 1 eV or more."}, "notes": ["The calculation keeps the crystal's symmetry, so it could miss a gap that needs orbitals or charges to order, or atoms to pair.", "The remaining notes are on the crystal's structure and ground state.", "r²SCAN+rVV10 can give a metal moments that are too large, or that the real one lacks, and can choose the wrong order."], "values": {"band_gap_eV": 0.0}, "structure": {"cell": {"a": 6.731, "c": 5.836}, "sites": [["Ni", "1a", 0, 0, 0], ["Cr", "2c", "1/3", "2/3", 0], ["Te", "6k", 0.3222, 0, 0.2447]], "relaxed_in": "r²SCAN+rVV10", "starting_structure": "a calculated one from the Alexandria database"}, "ground_state": {"method": "r²SCAN+rVV10", "program": "dft", "energy_above_hull_meV_per_atom": 39, "band_gap_eV": 0.0, "band_gap_with_spin_orbit_eV": 0.0, "magnetic_order": "antiferromagnetic"}, "run_times": {"this_property": ["HSE06 single point with band energies, 2 runs (18 atoms, 48 k-points, bands at 7 k-points, spin-polarised): 66 s to 2.1 min each on 32 vCPUs (AMD EPYC).", "PBEsol+U single point, 6 runs (18 atoms, 12 k-points, spin-polarised): 8 to 24 s each on 4 vCPUs (AMD EPYC), summing to 89 s.", "PBEsol+U search for the lowest filling of the orbitals (18 atoms, 12 k-points, spin-polarised, light settings): 21 s on 4 vCPUs (AMD EPYC).", "Together these used 1.8 vCPU-hours."]}}